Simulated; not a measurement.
{"formula": "Sr4Bi6O19", "space_group": "I23", "property": "spin–orbit splittings at the band edges", "method": {"name": "r²SCAN with spin–orbit coupling", "program": "dft", "known_error": "In our tests on 11 semiconductors with no atom heavier than tellurium, r²SCAN's split-off energies were typically 5% under the measured ones (in Carrier and Wei, arXiv:cond-mat/0403409), while its gaps are usually too narrow, and its spin splittings have had only one test against measurement (Sakano et al., arXiv:1205.3005)."}, "notes": ["The bands, and so the gap, were made self-consistent with spin–orbit coupling, with no atom moved.", "Coordinates of k are in the reciprocal axes of the conventional cell."], "structure": {"cell": {"a": 9.717}, "sites": [["Sr", "8c", 0.1433, 0.1433, 0.1433], ["Bi", "12e", 0.1665, 0.5, 0], ["O", "2a", 0, 0, 0], ["O", "12d", 0.3574, 0, 0], ["O", "24f", 0.0087, 0.2845, 0.6783]], "relaxed_in": "r²SCAN", "starting_structure": "a calculated one from the Alexandria database"}, "values": {"r²SCAN_gap_without_the_coupling_eV": 0.72, "r²SCAN_gap_with_the_coupling_eV": 0.75, "valence_top_at": "near k = (0.8, 0, 0)", "conduction_bottom_at": "Γ", "valence_split_off_energy_eV": 0.009, "valence_spin_splitting_meV": 2, "conduction_spin_splitting_meV": 0, "conduction_spin_splitting_coefficient_α_eV_Å": "under 0.05"}, "ground_state": {"method": "r²SCAN", "program": "dft", "energy_above_hull_meV_per_atom": 66, "magnetic_order": "none"}, "notes_on_the_results": {"notes": ["Without the coupling, the valence edge at H is a threefold level. With it, the edge there is fourfold, counting spins, and a twofold level lies 8.5 meV lower, which is the split-off energy.", "Without the coupling, the conduction edge isn't a threefold level that lies clear of the other bands, so it gets no split-off energy.", "Spins at the valence edge: the band's two branches lie 2.1 meV apart. The edge lies 0.129 Å⁻¹ from H, where time reversal makes them meet, and under 1 meV higher than the band there. At H the level is fourfold, or nearly, so no one linear coefficient describes it.", "Spins at the conduction edge: the band's two branches lie within 1 meV of each other. Near Γ they have no splitting that is linear in k, or one with a coefficient under 0.05 eV Å.", "The remaining notes are on the crystal's structure and ground state.", "At its size, the gap in r²SCAN is typically 20 to 40% too narrow, by our tests, and can be under half the real one."]}, "run_times": {"this_property": ["r²SCAN+SOC single point with band energies (29 atoms, 32 k-points, with a search for the band edges over many further k-points): 2.2 min on 16 vCPUs (AMD EPYC)."]}}